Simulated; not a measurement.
{"formula": "Sr3CaSb2S", "space_group": "Immm", "property": "large polarons", "method": {"name": "r²SCAN+rVV10, by Fröhlich's model and Feynman's solution of it, from the band masses, the Born charges and the vibrations at Γ, with the response to a field in r²SCAN", "program": "dft", "known_error": "In our tests on six simple semiconductors and halides, the electrons' coupling lay within 20% of the value that follows from measurements in five (listed by Devreese, arXiv:cond-mat/0004497) and was half of it in CuCl (whose measured phonon we took from memory), and holes, edges of d or f bands and compounds of Pb, Bi or Po weren't tested."}, "notes": ["Spin–orbit coupling is left out. Where an edge is made of the levels of Sb, other than s levels, it can change that carrier's mass severalfold, and the other values change with the mass.", "Masses are in electron masses, at the polar phonons' energy from each band edge, and α is the Fröhlich coupling. The model leaves out short-range forces, which can trap a carrier whatever its α.", "Here k is in the reciprocal vectors of the cell that is given.", "The remaining notes are on the crystal's structure and ground state.", "Without spin–orbit coupling, a narrow gap in r²SCAN+rVV10 of a compound of Sb, Te, Hg or Tl can be too wide as well as too narrow.", "With spin–orbit coupling a gap in r²SCAN+rVV10 is usually too narrow, so it needn't be nearer the real one than the gap without."], "caution": "Some of these results are doubtful; see the notes after them.", "values": {"electron_frohlich_coupling": 1.86, "electron_polaron_binding_meV": 28, "electron_polaron_mass_m_e": 0.45, "hole_frohlich_coupling": 2.7, "hole_polaron_binding_meV": 41, "hole_polaron_mass_m_e": 1.0, "mean_longitudinal_polar_phonon_meV": 15}, "structure": {"cell": {"a": 5.209, "b": 5.393, "c": 17.2}, "sites": [["Sr", "2a", 0, 0, 0], ["Sr", "4j", 0.5, 0, 0.3239], ["Ca", "2c", 0.5, 0.5, 0], ["Sb", "4j", 0.5, 0, 0.1327], ["S", "2d", 0.5, 0, 0.5]], "relaxed_in": "r²SCAN+rVV10", "starting_structure": "a calculated one from the Alexandria database"}, "ground_state": {"method": "r²SCAN+rVV10", "program": "dft", "energy_above_hull_meV_per_atom": 77, "magnetic_order": "none"}, "notes_on_the_results": {"notes": ["ε∞ is 7.83 and ε₀ is 50.8, and 1/ε∞ − 1/ε₀, as a mean over directions, is 0.104. The longitudinal polar modes that screen most lie between 6 and 25 meV. One mean stands for them only roughly.", "Electrons, at the zone-boundary point k = (0, 0, 1): the conductivity mass is 0.30, and α uses ⟨√m⟩² = 0.33. Summed over the polar modes, α is 1.86, and with a mean phonon of 15 meV the length √(ħ/2mω) is 28.1 Å. The polaron is bound by 27.9 meV, and its mass is 0.45. With the band's anisotropy, the coupling adds to the polaron's mass, to first order, as α = 2.17 would in a round band. By direction and band, the masses run from about 0.18 to 0.89 or more, so one mass stands for them only roughly.", "Holes, at Γ: the conductivity mass is 0.45, and α uses ⟨√m⟩² = 0.65. Summed over the polar modes, α is 2.70, and with a mean phonon of 15 meV the length √(ħ/2mω) is 20.1 Å. The polaron is bound by 40.8 meV, and its mass is 1.0. With the band's anisotropy, the coupling adds to the polaron's mass, to first order, as α = 4.05 would in a round band. By direction and band, the masses run from about 0.14 to 2.4 or more, so one mass stands for them only roughly. The band is no ellipsoid, and by a rough estimate its warping could change the polaron's mass by a tenth to a fifth.", "Each band within 0.12 eV of an edge is calculated out to 0.4 Å⁻¹ from it, and interpolated smoothly between the calculated directions. The conductivity mass is from the carriers' mean squared speed in those bands, by Boltzmann's weights. Their kT is set to two fifths of the phonons' energy, so that a parabolic band's current would be carried at that energy.", "For the coupling and the range of masses, a band is taken as a parabola in each direction, which understates α and the polaron's mass where it flattens further out. Where it doesn't reach the phonons' energy, the parabola is fitted where it comes nearest to that, and is rough. In the coupling, a split-off band counts by its Boltzmann factor at 300 K, or is left out if it's over 0.04 eV away and flat in some direction. A polaron's mass is the conductivity mass times the factor that Feynman's whole solution gives for the ellipsoid that best fits its band.", "With so narrow a calculated gap, ε∞ and a light band's mass can be far off, and the polarons' values with them."]}, "run_times": {"this_property": ["r²SCAN+rVV10 finite-difference Γ-point phonons with their ground state, 2 runs (7 atoms): 74 s (120 k-points) and 3.5 min (392 k-points) on 16 vCPUs (Intel Xeon).", "r²SCAN DFPT permittivity and Born charges with their ground state (7 atoms, 120 k-points, 540-point k-mesh for the density and further k-points of its own for the field's response): 56 s on 16 vCPUs (AMD EPYC).", "r²SCAN+rVV10 single point with band energies, 2 runs (7 atoms, 36 k-points, bands at 56 k-points): 25 s each on 4 vCPUs (Intel Xeon).", "r²SCAN+rVV10 single point with band energies (7 atoms, 36 k-points, bands at 169 k-points): 39 s on 4 vCPUs (Intel Xeon).", "Together these used 97 vCPU-minutes."]}}